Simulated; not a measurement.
{"property": "binding of a point defect to a dislocation", "host": "C", "host_structure": "diamond-cubic", "dislocation": "Frank partial of interstitial type", "burgers_vector": "1/3⟨111⟩, 2.06 Å long", "line": "⟨110⟩", "fault_plane": "{111}", "form": "5/7 ring, with every atom fourfold (rings as seen along the line)", "defect": "interstitial B", "series": ["Interstitials at the Frank partial of interstitial type in diamond, by defect", "Interstitial B at the dislocations of diamond, by dislocation", "Interstitial B at the Frank partial of interstitial type in diamond-cubic elements, by host"], "definition": "The defect's energy in the perfect crystal less that at its best place found at the core, each over the same cell without it, so that a positive value means attraction. The defect is defined by the atoms added and removed, and may take any shape. The main value has the Fermi level at the middle of each method's own gap, and on each side the charge that HSE06 makes stable there, among those found. The cores' own bands keep their filling.", "cell": "A periodic cell of 624 atoms, 10.1 Å long along the line, has two straight dislocations of opposite sign, joined by a ribbon of extrinsic stacking fault. Each lies 13 Å from the nearest other, and the cell was strained to cancel its mean stress, except along the line. One dislocation takes the defect.", "method": "Plane-wave PAW DFT in our DFT code, at 0 K, with no vibrations or spin–orbit coupling. Every run has a cutoff of 330 eV (the middle of its fade, and below the program's default for many elements) and Gaussian smearing of 0.01 eV. r²SCAN relaxed the structures, at its own lattice. The values in HSE06 and a dielectric-dependent r²SCAN hybrid (17.3% exact exchange, which is 1/ε∞ in r²SCAN) are single points on those. Each supercell's energy follows our DFT code's search for lower electronic states, magnetic ones included. The reference is a perfect supercell of 576 atoms with the same length along the line. Forces are under 0.02 eV/Å, at the k-point (¼, ¼, ¼). Charged cells have Kumagai and Oba's correction, with r²SCAN's static permittivity (a mean of 5.8), and the two cells are aligned by the potential at the atoms farthest from the cores. A charge counts only where our own test finds its carriers bound to the defect, and not spread through the cell or along a core. A carrier that only a hybrid's own relaxation would trap is missed.", "search": "At the core the learned potential PET-MAD made 96 relaxations, from unlike hollows and other places and from random leaps. At each charge of the main search another learned potential relaxed 76 starts. In 216 more in all, the interstitial had changed places with a near atom. DFT relaxed 28 structures: the lowest of those, and at other charges its own lowest. The perfect crystal was searched likewise, with 24 in DFT.", "known_errors": "This kind of calculation missed its small check against measurements. In Si, r²SCAN binds neutral O 44% and neutral B 90% more strongly than measured, and neutral Au 53% more weakly, though measurements average over sites. A weaker check of sites, mostly against images of nitride alloys, passed with 9 of 10: in eight cases in GaN, AlN and diamond (four from one experiment) r²SCAN puts the solute on the observed side of the core, as its size alone would, and in GaN it picks the dislocation that gathers more Al, but not the one that gathers more Mg. Binding energies in other hosts, and the charge levels, are unchecked. In 15 repeats, a cell with 1.8 times the atoms changed r²SCAN's binding by 0.025 eV (3%) on average, and by up to 0.08 eV (20%) for a charged dopant in GaAs. In 5, a longer line changed it by 0.016 eV (1%) on average. In 29 random cases, two searches from different seeds, one twice as wide and neither with exchanges of atoms, gave main values within 0.05 eV in 25. For a vacancy and an interstitial in SiC they differed by 0.6 and 0.7 eV (19 and 66%). In 6 cases the energy at some charge differed by over 0.1 eV, so the other charges and the levels are less sure. On 67 bindings in 14 semiconductors, r²SCAN in VASP differed by 0.024 eV (2%) on average, and at most by 0.18 eV (43%), for Cu in InP. That leaves out five in which VASP ended in another spin state, and those in which it gave no value. In 58 tests of r²SCAN, PBEsol and RPBE on small cells, these settings gave forces within 0.5% of those at 600 eV with the default cores.", "doubts": ["Some of these results are doubtful; see the notes after them."], "charge": {"at_the_core": -1, "in_the_perfect_crystal": -1}, "binding_energy_eV": {"r²SCAN": 8.2, "HSE06": 8.33, "dielectric-dependent r²SCAN hybrid": 8.44}, "agreement": "All find attraction. They span 0.24 eV, or 3% of their mean size.", "by_charge": {"+3": {"r²SCAN at the core": "not calculated", "r²SCAN in the perfect crystal": "10 C at 1.60–1.87 Å, 0.0 μB, and metastable, as freeing carriers to a band gains 2.56 eV"}, "+2": {"r²SCAN at the core": "not calculated", "r²SCAN in the perfect crystal": "leaves holes in a band"}, "+1": {"r²SCAN at the core": "5 C at 1.57–1.88 Å, 0.0 μB", "r²SCAN in the perfect crystal": "4 C at 1.49–1.62 Å, 0.0 μB", "binding_eV": {"r²SCAN": 7.36, "HSE06": 7.36}}, "0": {"r²SCAN at the core": "3 C at 1.57–1.65 Å, 1.0 μB", "r²SCAN in the perfect crystal": "5 C at 1.53–1.90 Å, 1.0 μB", "binding_eV": {"r²SCAN": 8.07, "HSE06": 8.21}}, "−1": {"r²SCAN at the core": "4 C at 1.58–1.87 Å, 0.0 μB", "r²SCAN in the perfect crystal": "4 C at 1.59–1.62 Å, 0.0 μB", "binding_eV": {"r²SCAN": 8.2, "HSE06": 8.33}}, "−2": {"r²SCAN at the core": "4 C at 1.58–1.85 Å, 1.0 μB", "r²SCAN in the perfect crystal": "4 C at 1.59–1.61 Å, 1.0 μB, and metastable, as freeing carriers to a band gains 0.12 eV"}, "−3": {"r²SCAN at the core": "not calculated", "r²SCAN in the perfect crystal": "4 C at 1.59–1.61 Å, 0.0 μB, and metastable, as freeing carriers to a band gains 1.01 eV"}}, "charge_levels": {"about": "Transitions between the charges that count, in eV above the perfect crystal's valence edge, so with no shallow, hydrogen-like ones. HSE06 has only the charges that r²SCAN makes stable, or nearly so, in or near its gap, at the core or in the crystal. The core's are given only within the window in which the clean core stays neutral, as judged by the clean array's bands and by opening a bond to trap two carriers. Here it's narrowed by a deeper trap, which separate runs found by relaxing a guest's charged form without the guest.", "r²SCAN": {"crystal's_gap": 4.38, "in_the_perfect_crystal": {"+1/0": 0.69, "0/−1": 1.94}, "window": [0.14, 3.3], "at_the_core": {"0/−1": 1.81, "−1/−2": 2.95}, "binding_eV_with_the_Fermi_level_at_the_window's_ends": [7.52, 8.55]}, "HSE06": {"crystal's_gap": 5.29, "in_the_perfect_crystal": {"+1/0": 1.15, "0/−1": 2.49, "−1/−2": 5.09}, "window": [0.15, 3.95], "at_the_core": {"+1/0": 0.3, "0/−1": 2.38, "−1/−2": 3.48}, "binding_eV_with_the_Fermi_level_at_the_window's_ends": [7.36, 8.8]}}, "by_place": {"about": "r²SCAN's binding at each unlike place that it relaxed, with the charge +1 there and in the perfect crystal.", "columns": ["x from the core's middle (Å)", "y", "the clean site's volume (% over the crystal's)", "nearest atoms", "binding (eV)"], "rows": [[-1.7, -0.2, 9.4, "5 C at 1.57–1.88 Å", 7.36], [-1.4, 1.7, 11.0, "3 C at 1.57–1.66 Å", 7.3], [-0.9, 0.6, 7.2, "3 C at 1.41–1.68 Å", 6.64], [-1.4, 0.4, 9.9, "4 C at 1.54–1.63 Å", 6.56], [0.0, -0.1, 5.0, "3 C at 1.42–1.45 Å", 6.19], [0.8, 0.7, -0.4, "4 C at 1.50–1.63 Å", 5.52]]}, "structures_in_r²SCAN": {"about": "Of the main states. Atoms are given in Å from the guest, with z along the line, and at the core y normal to {111}. The crystal's nearest neighbours are 1.54 Å apart. An interstitial's clean site is the six nearest atoms of the clean cell. A Löwdin charge depends on its basis, and suits only a comparison of the two places.", "clean_core": {"period_ang": 2.52, "in_5.03_ang_of_line": {"rings_of_3_4_5_or_7_atoms": {"5": 4, "7": 6}, "atoms_without_their_four_usual_neighbours": {}}, "shortest_and_longest_bonds_ang": {"C–C": [1.44, 1.8]}, "least_and_greatest_bond_angle_deg": [94, 130]}, "at_the_core": {"ang_from_the_core's_middle": 2.2, "side": "away from the extra half-plane (stretched)", "clean_site's_Voronoi_volume_percent_over_the_crystal's": 11.0, "electron's_potential_energy_at_the_clean_site_over_the_far_atoms'_eV": -0.33, "nearest_atoms": "4 C at 1.58–1.87 Å", "host_atoms_that_moved_over_0.3_bonds": 5, "Lowdin_charge_e": 0.01, "moment_added_to_the_cell_muB": 0.0, "guest's_Hirshfeld_moment_muB": 0.01, "charge_correction_eV": 0.19, "atoms": ["B 0.00 0.00 0.00", "C -0.73 0.50 1.30", "C -0.79 0.52 -1.28", "C 1.51 0.88 -0.07", "C -0.27 -1.84 0.11", "C 1.51 -1.60 -0.80", "C -0.05 0.06 -2.51", "C 0.12 0.07 2.53", "C -0.78 2.12 1.26", "C -2.28 -0.07 -1.24", "C -2.25 -0.08 1.30", "C -0.80 2.13 -1.28", "C 2.28 0.54 1.20", "C 0.40 -2.37 -1.16", "C 2.25 0.58 -1.38"]}, "in_the_perfect_crystal": {"nearest_atoms": "4 C at 1.59–1.62 Å", "host_atoms_that_moved_over_0.3_bonds": 3, "Lowdin_charge_e": -0.04, "moment_added_to_the_cell_muB": 0.0, "guest's_Hirshfeld_moment_muB": 0.01, "charge_correction_eV": 0.21, "atoms": ["B 0.00 0.00 0.00", "C -0.73 0.52 -1.31", "C 1.51 0.52 -0.04", "C 0.01 -1.60 -0.03", "C -0.79 0.31 1.37", "C 2.21 -0.02 1.21", "C -2.16 -0.02 -1.29", "C 0.01 -0.02 -2.55", "C 0.74 -2.10 1.23", "C -0.44 2.39 0.76", "C -1.44 -2.10 -0.03", "C 0.01 -0.12 2.55", "C -2.22 -0.12 1.27", "C 2.21 -0.01 -1.30", "C 0.74 -2.09 -1.28", "C -0.98 1.67 1.69", "C -0.70 2.06 -1.41", "C 1.58 2.06 -0.12"]}}, "notes_on_the_results": {"doubts": ["Atoms over two bonds from the defect moved by up to 0.8 Å, so the core has shifted or been rebuilt, and the value holds for one defect in each 10 Å of line."]}, "run_times": ["r²SCAN relaxation of the host alone in the dipole's cell, with a search for lower electronic states, in our DFT code (624 atoms): 456 s on 8 vCPUs (AMD EPYC).", "a search of a defect's sites and shapes, with the learned potential PET-MAD, 2 runs (576 to 624 atoms): 736 to 944 s each on 16 vCPUs (AMD EPYC, Intel Xeon).", "r²SCAN relaxation of the defect in the dipole's cell, with a search for lower electronic states, in our DFT code, 28 runs (625 atoms): 16 to 79 s each on one H100.", "relaxations with a learned potential, and not DFT, 21 runs (577 to 625 atoms): 11 to 51 s each on one shared H100.", "r²SCAN relaxation of the host after the guest has left, in the dipole's cell, with a search for lower electronic states, in our DFT code, 8 runs (624 atoms): 18 to 62 s each on one H100.", "HSE06 single point of the defect in the dipole's cell, with a search for lower electronic states, in our DFT code, 4 runs (625 atoms): 25 to 29 s each on one H100.", "HSE06 single point of the host alone in the dipole's cell, with a search for lower electronic states, in our DFT code (624 atoms): 30 s on one H200.", "r²SCAN relaxation of carriers that the clean core traps, in the dipole's cell, with a search for lower electronic states, in our DFT code, 2 runs (624 atoms): 412 to 2,054 s each on 8 vCPUs (AMD EPYC).", "dielectric-dependent r²SCAN hybrid single point of the defect in the dipole's cell, with a search for lower electronic states, in our DFT code (625 atoms): 33 s on one H100.", "dielectric-dependent r²SCAN hybrid single point of the host alone in the dipole's cell, with a search for lower electronic states, in our DFT code (624 atoms): 30 s on one H200.", "r²SCAN relaxation of the host alone in the perfect supercell, with a search for lower electronic states, in our DFT code (576 atoms): 261 s on 8 vCPUs (AMD EPYC).", "r²SCAN relaxation of the defect in the perfect supercell, with a search for lower electronic states, in our DFT code, 24 runs (577 atoms): 14 to 65 s each on one H100.", "HSE06 single point of the defect in the perfect supercell, with a search for lower electronic states, in our DFT code, 4 runs (577 atoms): 22 to 45 s each on one H100.", "HSE06 single point of the host alone in the perfect supercell, with a search for lower electronic states, in our DFT code (576 atoms): 25 s on one H200.", "dielectric-dependent r²SCAN hybrid single point of the defect in the perfect supercell, with a search for lower electronic states, in our DFT code (577 atoms): 27 s on one H100.", "dielectric-dependent r²SCAN hybrid single point of the host alone in the perfect supercell, with a search for lower electronic states, in our DFT code (576 atoms): 42 s on one H200."]}